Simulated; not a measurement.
{"property": "adsorption energy", "adsorbate": "CH2", "adsorbate_name": "methylene", "adsorbate_formula": "CH2", "surface": "bare anatase TiO₂(101)", "series": ["Adsorption of CHx on bare anatase TiO₂(101), changing the number of H", "Adsorption of CH2 on bare oxides, changing the oxide"], "definition": "The energy of the slab with one adsorbate, less those of the relaxed clean slab and the free adsorbate, so that a negative one means binding. It has no zero-point, thermal or spin–orbit term.", "method": "Plane-wave PAW DFT, with a dipole correction and Gaussian smearing of 0.01 eV, extrapolated to none. r²SCAN+rVV10 relaxed the slabs at a cutoff of 570 eV with the Γ point. rev-vdW-DF2, RPBE-D3, HSE06-D3 and ωB97M-V are self-consistent single points on those structures, at 510 eV (570 for ωB97M-V). D3 is the dftd3 library's, with zero damping for RPBE and Becke–Johnson damping for HSE06. The free adsorbate is in a box, at Γ. The DFT code's cutoffs are the middle of a smooth edge, and its single points have its search for lower electronic states. The slab's runs have no spin, and that with the adsorbate was tested for a magnetic state.", "slab": "The slab was cut from the bulk crystal, with 4 corrugated layers, of which the lowest is held. Its back is bare and relaxed. Its cell has 96 O and 48 Ti, and one adsorbate on one side, which is 0.86 per nm².", "search": "The learned potential PET-MAD with D3 proposed poses from 80 starts and 24 further moves. DFT took a few steps in 20 trials, starting with 0 or 2 unpaired electrons, and went on to relax 3. The search was for the whole molecule, and didn't look for its reactions, whose products may lie much lower. Starts were put in contact, so a barrier may lie between the gas and a structure here.", "known_errors": "Against 25 measured energies of small molecules on bare MgO, TiO₂ and ZnO, r²SCAN+rVV10 passed our check. It missed them by 0.12 eV on average (20% of their mean), always binding too strongly, and changes between like cases by 0.08 eV (23%). The other methods' errors in the energies were 9% in rev-vdW-DF2, 17% in RPBE-D3, 24% in HSE06-D3 and 19% in ωB97M-V. None of those adsorbates was a radical or a reactive fragment, so this case counts as unchecked. In 76 adsorptions of molecules on silicon and, less often, its oxide and nitride, mostly weak ones, the mean differences from our values corrected to CCSD(T) were 8% (0.05 eV) for r²SCAN+rVV10, 10% for rev-vdW-DF2, 12% for ωB97M-V, 15% for RPBE-D3 and 17% for HSE06-D3. In 70 random cases, two searches that were at least as thorough as this one differed by over 0.05 eV in five (by up to 1.2 eV, or about 50%), and in a sixth only one of them found a minimum with the molecule whole. So a lower structure is missed in a few per cent or more. In 25 cases, 1.3 to 2 times the area moved the energy by 0.02 eV on average (1%), and 0.19 at most. In 27 cases on nine crystalline faces, a slab half as thick again moved it by 0.01 eV on average (1%) and 0.08 at most, but on rutile TiO₂(110) the thickness moved it by up to 0.3 eV (12%).", "adsorption_energy_eV": {"r²SCAN+rVV10": -2.93, "rev-vdW-DF2": -3.15, "RPBE-D3": -2.91, "HSE06-D3": -3.19, "ωB97M-V": -3.17}, "agreement": "The 5 functionals agree on the sign. They span 0.28 eV, or 10% of r²SCAN+rVV10's value.", "in_r²SCAN+rVV10": {"geometry": {"about": "A bond here is a distance within 0.4 Å of the sum of two covalent radii, or 0.3 Å with H.", "binding": "Its C is bonded to 1 O and 1 Ti of the surface.", "bonds_to_the_surface": {"adsorbate C (which had bonds to 2 H) to surface Ti (which had bonds to 5 O)": {"ang": [2.09], "bond_index_ICOBI": [0.75]}, "adsorbate C (which had bonds to 2 H) to surface O (which had bonds to 2 Ti)": {"ang": [1.39], "bond_index_ICOBI": [1.0]}}, "height_of_its_lowest_C_over_the_outermost_O_ang": 1.08, "its_most_changed_bonds_free_and_adsorbed_ang": {"C–H": [[1.078, 1.089], [1.078, 1.089]]}, "angles_free_and_adsorbed_deg": {"at its bonded C": [[134.1], [116.2]]}, "largest_move_in_the_slab_but_for_H_ang": {"O": 0.24}, "shortest_distance_to_its_periodic_images_ang": 9.48}, "parts_of_the_energy_eV": {"straining_the_slab": 0.89, "straining_the_adsorbate": 0.13, "joining_the_two_in_those_shapes": -3.95}, "rVV10's_term_within_the_whole_eV": -0.13, "bader_charges_e": {"net_on_the_adsorbate's_atoms": 0.34, "at_its_closest_bonds_before_and_after": {"surface Ti (which had bonds to 5 O)": [2.29, 2.17], "adsorbate C (which had bonds to 2 H)": [-0.17, 0.25], "surface O (which had bonds to 2 Ti)": [-1.04, -1.18]}}, "dipole_of_the_free_adsorbate_debye": 0.57, "shift_of_the_vacuum_level_on_adsorption_eV": -0.29, "moments_muB": {"free_adsorbate": 2.0, "clean_slab": 0.0, "slab_with_the_adsorbate": 0.0, "of_which_on_the_adsorbate_by_hirshfeld": 0.0}, "vibrations": {"about": "Harmonic and unscaled. The slab is fixed but for atoms bonded to the adsorbate (unless 6.5 or more times as heavy as their partner), so some modes are partly the slab's. The zero-point change is with all of it fixed. The adsorbed list has only modes with over 12% of their kinetic energy on the adsorbate. Modes against the surface are rough, and those under 100 cm⁻¹ aren't listed.", "free_per_cm": [3366, 3133, 1058], "adsorbed_per_cm": [3150, 3046, 1454, 1172, 1163, 927, 641, 572, 397, 304, 236, 152], "change_of_zero_point_energy_on_adsorption_eV": 0.26}, "other_relaxed_structures": [{"binding": "Its C is bonded to 1 O and 1 Ti of the surface.", "closest_bonds": ["adsorbate C (which had bonds to 2 H) to surface Ti (which had bonds to 6 O), 2.11 Å", "adsorbate C (which had bonds to 2 H) to surface O (which had bonds to 2 Ti), 1.38 Å"], "energy_from_the_same_zero_eV": -2.6}], "structure": {"about": "In Å, from the slab's nearest atom, with z along the outward normal.", "cell_ang": [[11.325, 0.0, 0.0], [0.0, 10.247, 0.0], [0.0, 0.0, 30.0]], "adsorbate": ["C 0.00 -1.02 0.94", "H 0.93 -1.06 1.51", "H -0.92 -1.06 1.52"], "nearest_atoms_of_the_slab": ["O 0.00 0.00 0.00", "Ti 0.00 -1.90 -0.96", "O 1.91 -2.29 -0.85", "O -1.91 -2.29 -0.85", "Ti 0.00 0.95 -1.61", "O 3.76 -0.19 -0.16", "O -3.76 -0.19 -0.16", "O 0.00 -0.75 -2.48", "O 0.00 -3.74 -1.57", "Ti 3.79 -1.78 -1.05"]}}, "orbital_levels_from_the_vacuum_eV": {"about": "A thin slab's edges differ from a thick crystal's, and may be those of either face. An empty level within 1.2 eV of the vacuum is left out.", "r²SCAN+rVV10": {"clean_slab_over_the_whole_zone": {"highest_filled": -7.73, "lowest_empty": -4.96}, "free_adsorbate": {"highest_filled": -6.16, "lowest_empty": -2.29}, "clean_slab_on_the_mesh": {"highest_filled": -7.85, "lowest_empty": -4.96}, "with_the_adsorbate_on_the_mesh": {"highest_filled": -6.29, "lowest_empty": -4.68, "shares_of_those_on_the_adsorbate": [0.42, 0.0]}}, "HSE06": {"clean_slab_over_the_whole_zone": {"highest_filled": -8.46, "lowest_empty": -4.55}, "free_adsorbate": {"highest_filled": -6.78, "lowest_empty": -2.32}, "clean_slab_on_the_mesh": {"highest_filled": -8.58, "lowest_empty": -4.55}, "with_the_adsorbate_on_the_mesh": {"highest_filled": -6.85, "lowest_empty": -4.27, "shares_of_those_on_the_adsorbate": [0.43, 0.0]}}}, "runs_below": "They are those on the slab with its adsorbate, and any that ran out of memory. The references' had like inputs, and are left out with their warnings. The first steps were stopped after six on purpose, which the DFT code can call a failure.", "run_times": ["search for poses with the learned potential PET-MAD-S 1.6.0 and D3 (147 atoms): 752 s on 16 vCPUs (AMD EPYC).", "r²SCAN+rVV10 first steps from several poses in the DFT code, 5 runs (147 atoms): 758 to 1,040 s each on 8 vCPUs (AMD EPYC, Intel Xeon).", "r²SCAN+rVV10 relaxation (147 atoms): 141 s on 8 vCPUs (AMD EPYC).", "r²SCAN+rVV10 forces at displaced structures, for vibrations, in the DFT code (147 atoms): 2,988 s on 8 vCPUs (Intel Xeon).", "r²SCAN+rVV10 single point, 2 runs (147 atoms): 278 to 1,241 s each on 8 vCPUs (AMD EPYC, Intel Xeon).", "rev-vdW-DF2 and RPBE single points (147 atoms): 44 s on 8 vCPUs (AMD EPYC).", "HSE06 single point (147 atoms): 650 s on 8 vCPUs (AMD EPYC).", "run in the DFT code that needed more memory: 628 s on 8 vCPUs (AMD EPYC).", "ωB97M-V single point (147 atoms): 1,359 s on 16 vCPUs (Intel Xeon)."]}